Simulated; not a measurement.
{"formula": "Mg3FeO4", "space_group": "P2_1/m", "property": "orbital make-up of the electronic states", "method": {"name": "r²SCAN+U (U = 2.5 eV on Fe), with Löwdin's projections of the states", "program": "our DFT code", "known_error": "In our tests on eleven compounds of Cr to Ni, VASP's U, which acts on other orbitals than our DFT code's, gave the d states 1 to 9 points more of the valence edge, in one made the lowest empty state another band's, and moved the d states' centre up by up to 0.4 eV and the anion's p down by up to 0.6 in the five where those were compared, while another choice of orbitals often changes a share by 10 to 60% of itself."}, "notes": ["Our DFT code projects the states on free atoms' orbitals, made orthogonal by Löwdin's method, and our own script averages over energy, so counts and shares are approximate.", "A shell's centre is the mean energy of the middle 80% of its filled states, over all its element's atoms, and its marks are the means around their 10% and 90% points. Its count includes its share of the bonds, so a formally empty shell has one too.", "What a shell has below the lowest energy that is counted, as in the 2s bands of N, O and F, is left out, so its count can be short.", "Energies are from the valence-band top, and states are counted down to −12 eV. A shell may have gaps between its marks, so its centre is a mean and needn't be a level. Weight in a distant band can pull a mark far out, and the centre too.", "The U lowers the filled states of the shell that it acts on and raises the empty ones, so these figures depend on its size.", "The shares of the highest filled and the lowest empty state are means over any states that are degenerate with them. Those within 0.3 eV can differ, since a flatter band nearby can outweigh that state.", "The rest of the states lies in shells that aren't named, such as most elements' outer s, or in no orbital, as between the atoms. Most metals' empty p shells aren't projected on, so their neighbours' counts and shares take in part of that weight.", "The remaining notes are on the crystal's structure and ground state.", "The crystal's structure is within 0.1 Å of space group C2/m.", "In our tests on oxides, the gap in r²SCAN with a U missed measured ones by 0.5 eV on average, and was about as often too wide as too narrow.", "r²SCAN+U can choose the wrong magnetic order, or give one to a crystal that really has none.", "With a U, an order of the d orbitals can distort a crystal far more than it really does."], "caution": "The crystal's structure or ground state is in some doubt; see the notes after the results.", "values": {"filled_shells": {"Fe 3d": {"electrons_per_atom": 6.2, "centre_eV": -3.82, "lower_mark_eV": -6.5, "upper_mark_eV": -0.8}, "O 2p": {"electrons_per_atom": 5.5, "centre_eV": -4.17, "lower_mark_eV": -6.3, "upper_mark_eV": -2.5}}, "shares_within_0.3_eV_of_the_valence_band_top_percent": {"Fe 3d": 92, "O 2p": 8, "the rest": 1}, "shares_within_0.3_eV_of_the_conduction_band_bottom_percent": {"Fe 3d": 90, "O 2p": 6, "the rest": 5}, "shares_of_the_highest_filled_state_percent": {"Fe 3d": 93, "O 2p": 7, "the rest": 1}, "shares_of_the_lowest_empty_state_percent": {"Fe 3d": 91, "O 2p": 5, "the rest": 4}}, "structure": {"cell": {"a": 5.155, "b": 3.009, "c": 10.059, "beta": 101.44}, "sites": [["Mg", "2e", 0.0096, 0.25, 0.2461], ["Mg", "2e", 0.2498, 0.25, 0.0001], ["Mg", "2e", 0.4898, 0.25, 0.7544], ["Fe", "2e", 0.7477, 0.25, 0.5002], ["O", "2e", 0.1073, 0.25, 0.6338], ["O", "2e", 0.3923, 0.25, 0.3652], ["O", "2e", 0.6304, 0.25, 0.1228], ["O", "2e", 0.8697, 0.25, 0.8771]], "relaxed_in": "r²SCAN+U (U = 2.5 eV on Fe)", "starting_structure": "a calculated one from the Materials Project"}, "ground_state": {"method": "r²SCAN+U", "program": "our DFT code", "energy_above_hull_meV_per_atom": 12, "magnetic_order": "antiferromagnetic"}, "notes_on_the_results": {"notes": ["The remaining notes are on the crystal's structure and ground state.", "The crystal's relaxation began in space group C2/m with 8 atoms in the primitive cell, and didn't keep that symmetry.", "The lowest calculated mixture of competing phases rests on the fitted energy of Fe, with which that metal's compounds are usually off by 0.1 eV for each of its atoms, and seldom by over 0.3. Alloys and other metal-rich compounds of Fe are left out in r²SCAN+U, and one of them might lower the mixture.", "The electrons with a U may settle in several states, and this is the lowest that a search found in this cell."]}, "run_times": {"this_property": ["Our DFT code, r²SCAN+U single point with density of states (32 atoms, 72 k-points, 648-point k-mesh for the density of states, spin-polarised): 5.8 min on 16 vCPUs (AMD EPYC)."]}}